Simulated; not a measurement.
{"formula": "Zr3Fe4Ge2Si2", "space_group": "Immm", "property": "Bader charges", "method": {"name": "r²SCAN, with Bader's analysis of the density", "program": "our DFT code", "known_error": "In our tests on over 100 crystals, our DFT code's and VASP's mean charges of an element differed by 0.01 e in the median, and by about 0.3 e at most, in perchlorates, where our DFT code's match a calculation with all the electrons."}, "notes": ["Sites are numbered by element in the order of the structure's list, and are given only where an element's atoms differ by 0.05 e or more.", "A Bader charge is not an oxidation state: in a salt it's usually smaller, and in an alloy it also counts how the atoms share the space.", "Our own script averages the atoms' charges, and gives any maximum of the density on a bond between two like atoms of a non-metal or metalloid to those atoms.", "Electrons between the atoms, as in an electride, count as an atom's unless the density has a maximum there.", "The remaining notes are on the crystal's structure and ground state.", "r²SCAN puts the magnetic metals Cr, Fe and Co too low in energy beside many of their compounds, so one that has been made can seem unstable, most of all where that element is among its competing phases.", "r²SCAN can give a metal moments that are too large, or that the real one lacks, and can choose the wrong order."], "caution": "The crystal's structure or ground state is in some doubt; see the notes after the results.", "values": {"mean_charges_e": {"Zr": 1.54, "Fe": -0.18, "Ge": -1.23, "Si": -0.73}, "charges_of_unlike_sites_e": {"Zr1": 1.58, "Zr2": 1.52}, "mean_basin_volumes_Å3": {"Zr": 14.0, "Fe": 13.1, "Ge": 20.4, "Si": 15.8}}, "structure": {"cell": {"a": 3.906, "b": 6.569, "c": 12.991}, "sites": [["Zr", "2a", 0, 0, 0], ["Zr", "4j", 0.5, 0, 0.3726], ["Fe", "8l", 0, 0.3136, 0.3218], ["Ge", "4h", 0, 0.1996, 0.5], ["Si", "4i", 0, 0, 0.2203]], "relaxed_in": "r²SCAN", "starting_structure": "a calculated one from the Open Quantum Materials Database"}, "ground_state": {"method": "r²SCAN", "program": "our DFT code", "energy_above_hull_meV_per_atom": 10, "magnetic_order": "antiferromagnetic"}, "notes_on_the_results": {"notes": ["The remaining notes are on the crystal's structure and ground state.", "In its magnetic order, a distortion shifts atoms by up to 0.04 Å, which is averaged out in the structure that is given."]}, "run_times": {"this_property": ["Our DFT code, r²SCAN single point with Bader charges (22 atoms, 256 k-points, spin-polarised): 2.6 min on 16 vCPUs (AMD EPYC)."]}}